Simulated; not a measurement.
{"formula": "Sr2GaSbO6", "space_group": "I4/m", "property": "surface energy and band edges", "of": {"face": "(1 0 1)", "termination": "half a plane of Ga, with O at 0.98 Å beneath it as cut"}, "method": {"name": "r²SCAN on a slab, with HSE06 for the band edges that are marked so", "program": "dft", "known_error": "In our tests on ten faces, ionisation energies were on average 0.4 eV off in HSE06 and 0.8 in r²SCAN, and up to 1.1 and 1.7 too low (MgO), and seven faces' affinities 0.3 and 0.4 eV off on average, and up to 0.9 and 1.2; the surface energy is untested."}, "notes": ["The band edges are the crystal's own, and leave out the face's states in the gap.", "The cut leaves half of one plane on each side, and a face that ends in a whole plane can have very different values.", "The cut breaks 22.4 Sr–O (2.61 to 2.99 Å) and 11.2 Ga–O (1.98 to 2.00 Å) bonds per nm², for the two new faces together.", "The slab is bare and stoichiometric. A learned potential (PET-OMat) chose its cut and starting positions, from which r²SCAN relaxed it, with its middle held. A reconstruction may have been missed.", "The values leave out spin–orbit coupling.", "The remaining notes are on the crystal's structure and ground state.", "The gap in r²SCAN is typically 20 to 30% too narrow, by our tests."], "structure": {"cell": {"a": 5.535, "c": 7.961}, "sites": [["Sr", "4d", 0, 0.5, 0.25], ["Ga", "2a", 0, 0, 0], ["Sb", "2b", 0, 0, 0.5], ["O", "4e", 0, 0, 0.2513], ["O", "8h", 0.2151, 0.2847, 0]], "relaxed_in": "r²SCAN", "starting_structure": "a calculated one from the Materials Project", "slab": {"atoms": 100, "thickness_A": 22.7, "surface_cell": {"a": 5.54, "b": 9.7, "gamma": 90.0}}}, "values": {"surface_energy_J_per_m2": 1.51, "ionisation_energy_eV": 5.14, "electron_affinity_eV": 2.89, "ionisation_energy_hse06_eV": 5.85, "electron_affinity_hse06_eV": 2.62, "gap_at_face_eV": 1.72, "filled_surface_states_above_valence_top_eV": 0.53, "tensile_surface_stress_averaged_over_directions_N_per_m": -2.0, "outer_atoms_move_out_from_slab_middle_A": {"Ga": -0.65}}, "ground_state": {"method": "r²SCAN", "program": "dft", "energy_above_hull_meV_per_atom": 0, "magnetic_order": "none"}, "run_times": {"this_property": ["The learned potential PET-OMat, first guess at the structure, which DFT may not use (10 atoms): 8 s on 4 vCPUs (Intel Xeon).", "The learned potential PET-OMat, screening and relaxations of candidate slabs, 3 runs (at most 128 atoms): from 54 s (1 face) to 12 min (12 faces) on 16 vCPUs (AMD EPYC), summing to 14 min.", "r²SCAN relaxation in a fixed cell, 2 runs (9 k-points, cell with vacuum): 46 s (30 atoms, 5 steps) and 62 s (40 atoms, 8 steps) on 4 vCPUs (Intel Xeon).", "r²SCAN relaxation in a fixed cell (60 atoms, 6 k-points, cell with vacuum, 6 steps): 5 s on one H100 GPU.", "r²SCAN single point, 5 runs: from 7 s (10 atoms, 108 k-points) to 73 s (40 atoms, 12 k-points, cell with vacuum) on 4 vCPUs, summing to 2.4 min.", "r²SCAN single point (60 atoms, 12 k-points, cell with vacuum): 17 s on 16 vCPUs (AMD EPYC).", "r²SCAN relaxation in a fixed cell, 3 runs (cell with vacuum): from 23 s (50 atoms, 9 k-points, 7 steps) to 47 s (100 atoms, 6 k-points, 7 steps) on 16 vCPUs (AMD EPYC), summing to 1.7 min.", "r²SCAN single point, 5 runs (cell with vacuum): from 15 s (50 atoms, 16 k-points) to 57 s (100 atoms, 12 k-points) on 16 vCPUs (AMD EPYC), summing to 2.1 min.", "r²SCAN single point, 2 runs (cell with vacuum): 20 s (30 atoms, 9 k-points) and 31 s (40 atoms, 6 k-points) on 4 vCPUs (AMD EPYC).", "r²SCAN single point with band energies, 3 runs (cell with vacuum): from 32 s (50 atoms, 16 k-points, bands at 20 k-points) to 2.0 min (100 atoms, 12 k-points, bands at 22 k-points) on 16 vCPUs (AMD EPYC), summing to 3.5 min.", "r²SCAN single point with band energies (10 atoms, 4×4×4 k-mesh, bands at 1 k-point): 6 s on 4 vCPUs (AMD EPYC).", "HSE06 single point with band energies (10 atoms, 4×4×4 k-mesh, bands at 2 k-points): 12 s on 16 vCPUs (AMD EPYC).", "HSE06 single point, 3 runs (cell with vacuum): from 30 s (30 atoms, 9 k-points) to 2.7 min (60 atoms, 6 k-points) on 16 vCPUs (AMD EPYC), summing to 4.1 min.", "Together these used 7.3 vCPU-hours and 5 s of an H100.", "These runs were for 3 cuts of its faces together."]}}